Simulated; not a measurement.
{"formula": "C30H20Cd3N14S12", "space_group": "P-1", "property": "spin–orbit splittings at the band edges", "method": {"name": "r²SCAN with spin–orbit coupling", "program": "dft", "known_error": "In our tests on 11 semiconductors with no atom heavier than tellurium, r²SCAN's split-off energies were typically 5% under the measured ones (in Carrier and Wei, arXiv:cond-mat/0403409), while its gaps are usually too narrow, and its spin splittings have had only one test against measurement (Sakano et al., arXiv:1205.3005)."}, "notes": ["The bands, and so the gap, were made self-consistent with spin–orbit coupling, with no atom moved.", "The crystal has an inversion, which with time reversal keeps every level twofold, so no band's spins are split.", "Coordinates of k are in the reciprocal axes of the conventional cell.", "The remaining notes are on the crystal's structure and ground state.", "The gap in r²SCAN+rVV10 is typically 20 to 30% too narrow, by our tests."], "values": {"r²SCAN_gap_without_the_coupling_eV": 2.15, "r²SCAN_gap_with_the_coupling_eV": 2.15, "valence_top_at": "near k = (0.5, 0.5, 0.17)", "conduction_bottom_at": "near k = (0.5, 0.5, 0.17)", "valence_spin_splitting_meV": 0, "valence_spin_splitting_coefficient_α_eV_Å": 0, "conduction_spin_splitting_meV": 0, "conduction_spin_splitting_coefficient_α_eV_Å": 0}, "structure": {"cell": {"a": 5.705, "b": 10.752, "c": 17.448, "alpha": 88.85, "beta": 86.14, "gamma": 89.02}, "sites": [["Cd", "1a", 0, 0, 0], ["Cd", "2i", 0.1105, 0.6493, 0.425], ["C", "2i", 0.0392, 0.1147, 0.3611], ["C", "2i", 0.038, 0.9784, 0.2297], ["C", "2i", 0.1286, 0.9737, 0.6477], ["C", "2i", 0.2075, 0.1369, 0.3007], ["C", "2i", 0.2096, 0.0661, 0.2346], ["C", "2i", 0.2352, 0.7266, 0.946], ["C", "2i", 0.2316, 0.3483, 0.1819], ["C", "2i", 0.2353, 0.4353, 0.123], ["C", "2i", 0.3728, 0.5118, 0.587], ["C", "2i", 0.3527, 0.7447, 0.2672], ["C", "2i", 0.404, 0.2023, 0.5362], ["C", "2i", 0.4135, 0.5621, 0.7773], ["C", "2i", 0.422, 0.4765, 0.8366], ["C", "2i", 0.4097, 0.3488, 0.2332], ["C", "2i", 0.4893, 0.8814, 0.0671], ["N", "2i", 0.1261, 0.0382, 0.7126], ["N", "2i", 0.2146, 0.2449, 0.5319], ["N", "2i", 0.2482, 0.6388, 0.9866], ["N", "2i", 0.3059, 0.9327, 0.0729], ["N", "2i", 0.4039, 0.5207, 0.1156], ["N", "2i", 0.4412, 0.5339, 0.4103], ["N", "2i", 0.4688, 0.2029, 0.7374], ["H", "2i", 0.0288, 0.9197, 0.1804], ["H", "2i", 0.0355, 0.1667, 0.4136], ["H", "2i", 0.0913, 0.2817, 0.1862], ["H", "2i", 0.1055, 0.4398, 0.0804], ["H", "2i", 0.2568, 0.1053, 0.7198], ["H", "2i", 0.2685, 0.993, 0.6043], ["H", "2i", 0.2712, 0.5591, 0.7393], ["H", "2i", 0.2945, 0.4037, 0.8472], ["H", "2i", 0.3395, 0.0781, 0.1869], ["H", "2i", 0.3925, 0.5821, 0.0691], ["S", "2i", 0.1104, 0.5759, 0.5861], ["S", "2i", 0.0989, 0.674, 0.274], ["S", "2i", 0.2131, 0.8483, 0.8889], ["S", "2i", 0.257, 0.1919, 0.9408], ["S", "2i", 0.3358, 0.8608, 0.4583], ["S", "2i", 0.4212, 0.2501, 0.3137]], "relaxed_in": "r²SCAN+rVV10", "starting_structure": "a measured one from the Crystallography Open Database"}, "ground_state": {"method": "r²SCAN+rVV10", "program": "dft", "energy_above_hull_meV_per_atom": 249, "magnetic_order": "none"}, "notes_on_the_results": {"notes": ["Without the coupling, neither edge is a threefold level that lies clear of the other bands, so no split-off energy is given."]}, "run_times": {"this_property": ["r²SCAN single point, 2 runs (79 atoms): 14 s (12 k-points) and 28 s (42 k-points) on 16 vCPUs (AMD EPYC).", "r²SCAN single point with band energies, 2 runs (79 atoms, 12 k-points): 29 s (bands at 24 k-points) and 40 s (bands at 30 k-points) on 16 vCPUs (AMD EPYC).", "r²SCAN+SOC single point with band energies (79 atoms, 12 k-points, with a search for the band edges over many further k-points): 61 s on 16 vCPUs (AMD EPYC).", "Together these used 46 vCPU-minutes."]}}